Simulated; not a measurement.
{"formula": "FeIr3Al4", "space_group": "I4/mmm", "property": "plasma frequency and Fermi velocity", "method": {"name": "r²SCAN", "program": "The DFT code and BoltzTraP2 26.3.1", "known_error": "In our tests on 28 metals, its plasma frequencies missed the measured ones by 13% in the median and were mostly too high, most of all in the magnets Fe and FeSn, at 1.7 and 2.6 times the measured."}, "notes": ["BoltzTraP2 interpolated the bands from 187 irreducible k-points. The sums over the Fermi surface are at 300 K, without spin–orbit coupling. The plasma frequency is Drude's, unscreened. All electrons are taken to have one mean free path λ, which isn't calculated. Correlations that make electrons heavier are left out.", "The remaining notes are on the crystal's structure and ground state.", "r²SCAN puts the magnetic metals Cr, Fe and Co too low in energy beside many of their compounds, so one that has been made can seem unstable, most of all where that element is among its competing phases."], "caution": "The crystal's structure or ground state is in some doubt; see the notes after the results.", "structure": {"cell": {"a": 4.18, "c": 11.846}, "sites": [["Fe", "2a", 0, 0, 0], ["Ir", "2b", 0, 0, 0.5], ["Ir", "4e", 0, 0, 0.2483], ["Al", "8g", 0, 0.5, 0.1203]], "relaxed_in": "r²SCAN", "starting_structure": "a guess, made by putting other elements into another crystal's structure, and relaxing or resizing it with learned potentials"}, "values": {"plasma_frequency_eV": 5.38, "rms_fermi_velocity_1e5_m_per_s": 9.38, "resistivity_times_mean_free_path_1e-16_ohm_m2": 16.2, "lowest_plasma_frequency_eV": 5.25, "highest_plasma_frequency_eV": 5.44, "resistivity_times_mean_free_path_along_best_axis_1e-16_ohm_m2": 15.8, "resistivity_times_mean_free_path_along_worst_axis_1e-16_ohm_m2": 17.3}, "ground_state": {"method": "r²SCAN", "program": "dft", "energy_above_hull_meV_per_atom": 7, "magnetic_order": "none"}, "notes_on_the_results": {"notes": ["The plasma frequency is 5.44 eV in the ab plane and 5.25 along c, with a root mean square of 5.38. On their own k-mesh, these sums have 0.16 states per eV and atom at the Fermi level.", "The resistivity times λ is 15.8 × 10⁻¹⁶ Ω m² in the ab plane and 17.3 along c, with a harmonic mean of 16.2.", "The remaining notes are on the crystal's structure and ground state.", "Learned potentials relaxed some other structures of this formula and put them higher, and DFT didn't calculate them, so one may still be lower."]}, "run_times": {"this_property": ["r²SCAN single point with band energies, 2 runs (8 atoms, 512 k-points): 9 s (bands at 87 k-points) and 14 s (bands at 187 k-points) on 4 vCPUs (AMD EPYC).", "r²SCAN single point with band energies (8 atoms, 512 k-points, bands at 320 k-points): 8 s on 16 vCPUs (AMD EPYC).", "BoltzTraP2, band interpolation and Boltzmann transport, 2 runs (8 atoms, 5 bands): 9 s (87 irreducible k-points) and 11 s (187 irreducible k-points) on 4 vCPUs (AMD EPYC).", "Together these used 5.0 vCPU-minutes."]}}